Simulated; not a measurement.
{"conductor": "TiSi2 (C54)", "space_group": "Fddd", "fault": "stacking fault on (0 0 1), with the vector 1/4[1 1 0]", "series": ["Planar faults in TiSi2 (C54)"], "method_of_the_energies": "Plane-wave PAW DFT in our DFT code, at 0 K, without vibrations or spin–orbit coupling. The periodic cell has 60 atoms, and two faults about 21 Å apart, which an inversion makes alike. r²SCAN relaxed its atoms (to 0.015 eV/Å, on a coarser mesh, and without the program's test for saddles) and its third vector. The energies are single points on a mesh of 620 k-points in the whole zone, in 2 layers along the normal, with a Gaussian smearing of 0.15 eV extrapolated to none, and with the search for lower electronic states on. Those in PBEsol and RPBE are on r²SCAN's structures, scaled evenly to each method's own bulk volume. The plane waves fade out smoothly around 450 eV in r²SCAN, 450 eV in PBEsol and 450 eV in RPBE. The fault's energy is the excess over the perfect crystal, on the same k-points in the plane, so that much of their error cancels.", "method_of_the_resistance": "Landauer transmission at zero bias between two semi-infinite perfect crystals, from plane-wave PAW DFT in our DFT code, in r²SCAN, PBEsol and LAK (the meta-GGA of Lebeda, Aschebrock and Kümmel), all on one structure. The junction's potential comes from a slab of 75 atoms, with about 15 Å or more of each crystal, k-points that span 38 Å or more, a Gaussian smearing of 0.1 eV and no search for lower electronic states. The program then solved that slab again with Fermi–Dirac occupations at 300 K, on k-points that it chose for an error of 2% in the resistance (484 inequivalent ones in r²SCAN, where the table of runs counts the first run's). Each crystal's potential comes from a bulk run of its own. The plane waves fade out smoothly around 360 eV in r²SCAN, 330 eV in PBEsol and 570 eV in LAK. The conductance per area, G, is averaged over the electrons' energies at 300 K, with the atoms at rest, and is summed over 1,227 inequivalent k-points in r²SCAN, which the program refined. With G₁ and G₂ the perfect crystals' ballistic conductances, the specific resistance is 1/G − (1/G₁ + 1/G₂)/2, a formula that takes the arriving electrons' directions to be randomised. 1 fΩ m² is 10⁻¹⁵ Ω m². The junction is one fault of the periodic cell, cut midway to the next on each side, and not relaxed again.", "structure_found_by": "The crystal above a plane was moved by the vector. r²SCAN relaxed that from a shaken start, in its smallest repeat. So it's the sharp fault, with no search for a wider or rebuilt one.", "tests": "For four faults in Cu, Ru and NiAl, a cell about 1.5 times as long, on finer meshes, changed the energy by under 1% and the resistance by under 3%. On 15 ordered grain boundaries in 11 conductors, 25 Å of each crystal in the slab changed the resistance by at most 0.5%. As a second code, SIESTA with TBtrans repeated 21 of our smaller general boundaries and faults in PBEsol, on the same structures and by the same formula. Of those, 9 had guests, and all were drawn at random. Our DFT code's whole resistance differed from SIESTA's by a median 0.9%, and by at most 19%.", "lab_check": "We found no usable measurement of the resistance of a boundary or fault in such a compound. On elemental metals' clean boundaries this method missed its lab check, as in earlier studies, since real polycrystals resisted up to several times as much. These energies haven't been compared with measurements.", "geometry": {"r²SCAN_lattice_constants_A": [4.779, 8.228, 8.521], "further_slide_as_it_relaxed_A": 0.0}, "energy_J_m2": {"r²SCAN": 0.187, "PBEsol": 0.184, "RPBE": 0.165}, "resistance": {"r²SCAN": {"specific_resistance_fOhm_m2": 0.929, "conductance_per_fOhm_m2": 0.3579, "perfect_crystal's_ballistic_conductance_per_fOhm_m2": 0.536, "percent_of_channels_reflected": 33.2, "program's_estimate_of_the_k_sum's_error_in_the_conductance_percent": 1.2}, "PBEsol": {"specific_resistance_fOhm_m2": 0.912, "conductance_per_fOhm_m2": 0.3601, "perfect_crystal's_ballistic_conductance_per_fOhm_m2": 0.536, "percent_of_channels_reflected": 32.8, "program's_estimate_of_the_k_sum's_error_in_the_conductance_percent": 1.1}, "LAK": {"specific_resistance_fOhm_m2": 0.908, "conductance_per_fOhm_m2": 0.3617, "perfect_crystal's_ballistic_conductance_per_fOhm_m2": 0.539, "percent_of_channels_reflected": 32.8, "program's_estimate_of_the_k_sum's_error_in_the_conductance_percent": 1.2}}, "its_range_across_methods_as_percent_of_their_mean": 2.3, "resistivity_that_one_such_fault_across_a_line_every_10_nm_would_add_uOhm_cm": {"r²SCAN": 9.29, "PBEsol": 9.12, "LAK": 9.08}, "copper_by_the_same_methods": {"of": "the mean of six asymmetric high-angle grain boundaries", "specific_resistance_fOhm_m2": {"r²SCAN": 0.185, "PBEsol": 0.184, "LAK": 0.19}, "this_one's_over_that": {"r²SCAN": 5.0, "PBEsol": 5.0, "LAK": 4.8}}, "the_fault": {"about": "In r²SCAN, against the perfect crystal with as many atoms. An atom is disturbed if its dozen or so nearest neighbours lie, as a root mean square, over 0.25 Å from their places on either side, where one of the wrong element counts as missing.", "repeat's_area_A2": 19.7, "excess_volume_A3_per_A2": 0.09, "disturbed_atoms_per_nm2": 30.5, "thickness_of_their_layer_A": 2.2, "change_in_pairs_within_2.99_A_per_nm2": {"Si–Si": 0.0, "Si–Ti": 0.0, "Ti–Ti": 0.0}, "shortest_distances_A": {"Si–Si": {"here": 2.51, "in_the_bulk": 2.52}, "Si–Ti": {"here": 2.54, "in_the_bulk": 2.55}, "Ti–Ti": {"here": 3.18, "in_the_bulk": 3.19}}, "roomiest_hole's_distance_to_its_atoms_A": {"here": 1.76, "in_the_bulk": 1.74}}, "structure": {"repeat_in_the_plane_A": [[4.7576, 0.0, 0.0], [-2.3574, 4.1324, 0.0]], "lower_crystal": {"fills_the_heights_below_A": 0.0, "vectors_A": [[-2.3574, 4.1324, 0.0], [-4.7576, 0.0, 0.0], [3.5575, -2.0662, 4.2607]], "atoms_A": [["Ti", 1.811, 5.166, 1.065], ["Ti", 2.99, 3.099, -1.065], ["Si", 5.324, 0.362, -3.196], ["Si", 3.012, 1.705, -3.196], ["Si", 5.391, 1.705, -1.065], ["Si", 0.588, 4.494, -1.065]]}, "atoms_between_A": [["Ti", -0.589, 1.033, 1.062], ["Si", 1.768, 2.425, 1.067], ["Si", -0.546, 3.773, 1.067], ["Si", 1.834, 3.774, 3.194], ["Si", -0.612, 2.424, 3.194], ["Ti", 1.79, 1.033, 3.199], ["Ti", 0.611, 3.098, 5.312], ["Si", 3.023, 1.706, 5.331], ["Si", 0.556, 0.359, 5.331], ["Si", 0.642, 1.724, 7.47], ["Si", 2.937, 0.341, 7.47], ["Ti", -1.768, 3.098, 7.481], ["Ti", -0.589, 1.032, 9.595], ["Si", 1.772, 2.36, 9.621], ["Si", -0.55, 3.838, 9.621], ["Si", 3.009, 1.773, 11.771], ["Si", 0.573, 0.296, 11.771], ["Ti", 0.612, 3.101, 11.797], ["Ti", 1.791, 1.035, 13.911], ["Si", -0.619, 2.41, 13.922], ["Si", 1.844, 3.793, 13.922], ["Si", -0.532, 3.774, 16.06], ["Si", 1.757, 2.428, 16.06], ["Ti", -0.587, 1.035, 16.079], ["Ti", -1.766, 3.1, 18.193], ["Si", 2.947, 0.359, 18.198], ["Si", 0.635, 1.709, 18.197], ["Si", 3.013, 1.707, 20.325], ["Si", 0.57, 0.36, 20.325], ["Ti", 0.613, 3.1, 20.33]], "upper_crystal": {"fills_the_heights_above_A": 21.392, "vectors_A": [[-2.3574, 4.1324, 0.0], [-4.7576, 0.0, 0.0], [3.5575, -2.0662, 4.2607]], "atoms_A": [["Ti", 1.791, 1.034, 22.457], ["Ti", 2.97, -1.033, 20.326], ["Si", 5.305, -3.77, 18.196], ["Si", 2.992, -2.427, 18.196], ["Si", 5.371, -2.427, 20.326], ["Si", 0.569, 0.362, 20.326]]}}, "run_times": ["r²SCAN relaxation of the bulk, in our DFT code (6 atoms): 46 s on 16 vCPUs (AMD EPYC).", "r²SCAN relaxation of the faulted cell, in our DFT code (60 atoms): 10 s on one H200.", "r²SCAN single points of the grains' perfect crystals, in our DFT code, 2 runs (6 atoms): 9 to 19 s each on one H200.", "r²SCAN single point of the bicrystal, in our DFT code (60 atoms): 33 s on one H200.", "PBEsol relaxation of the bulk, in our DFT code (6 atoms): 30 s on 16 vCPUs (AMD EPYC).", "PBEsol single point of the bicrystal, in our DFT code (60 atoms): 25 s on one H200.", "PBEsol single points of the grains' perfect crystals, in our DFT code (6 atoms): 12 s on one H200.", "RPBE relaxation of the bulk, in our DFT code (6 atoms): 29 s on 16 vCPUs (AMD EPYC).", "RPBE single point of the bicrystal, in our DFT code (60 atoms): 27 s on one H200.", "RPBE single points of the grains' perfect crystals, in our DFT code (6 atoms): 14 s on one H200.", "r²SCAN transmission in our DFT code (75 atoms): 85 s on one H200.", "PBEsol transmission in our DFT code (75 atoms): 79 s on one H200.", "LAK transmission in our DFT code (75 atoms): 132 s on one H200."]}